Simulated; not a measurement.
{"formula": "Ac3Cu2AlO9", "space_group": "P-3m1", "property": "orbital make-up of the electronic states", "method": {"name": "r²SCAN, with Löwdin's projections of the states", "program": "our DFT code", "known_error": "In our tests on 61 crystals, our DFT code and VASP agreed within 0.05 eV on a centre and 1 point on a share nine times in ten, but another choice of orbitals often changes a share by 10 to 60% of itself, and typically moves a centre by 0.1 eV, or by 0.3 for an early metal's d and 0.7 for a metal's p."}, "notes": ["Our DFT code projects the states on free atoms' orbitals, made orthogonal by Löwdin's method, and our own script averages over energy, so counts and shares are approximate.", "A shell's centre is the mean energy of the middle 80% of its filled states, over all its element's atoms, and its marks are the means around their 10% and 90% points. Its count includes its share of the bonds, so a formally empty shell has one too.", "What a shell has below the lowest energy that is counted, as in the 2s bands of N, O and F, is left out, so its count can be short.", "Energies are from the valence-band top, and states are counted down to −12 eV. A shell may have gaps between its marks, so its centre is a mean and needn't be a level. Weight in a distant band can pull a mark far out, and the centre too.", "The shares of the highest filled and the lowest empty state are means over any states that are degenerate with them. Those within 0.3 eV can differ, since a flatter band nearby can outweigh that state.", "The rest of the states lies in shells that aren't named, such as most elements' outer s, or in no orbital, as between the atoms. Most metals' empty p shells aren't projected on, so their neighbours' counts and shares take in part of that weight.", "The d shell of Ac is wide enough to take in part of the neighbours' states, so its weight in the filled states can be too high.", "The f shell of Ac is empty in the free atom, so its count is mixed in from other states, and its weight in the filled states depends much on the projection.", "The values leave out spin–orbit coupling.", "The remaining notes are on the crystal's structure and ground state.", "r²SCAN can choose the wrong magnetic order, or give one to a crystal that really has none."], "caution": "The crystal's structure or ground state is in some doubt; see the notes after the results.", "values": {"filled_shells": {"Cu 3d": {"electrons_per_atom": 8.9, "centre_eV": -3.48, "lower_mark_eV": -5.3, "upper_mark_eV": -1.1}, "Al 3p": {"electrons_per_atom": 0.6, "centre_eV": -3.89, "lower_mark_eV": -5.6, "upper_mark_eV": -1.3}, "Ac 6d": {"electrons_per_atom": 1.0, "centre_eV": -2.7, "lower_mark_eV": -4.9, "upper_mark_eV": -1.1}, "Ac 5f": {"electrons_per_atom": 0.4, "centre_eV": -2.39, "lower_mark_eV": -5.5, "upper_mark_eV": -0.7}, "O 2p": {"electrons_per_atom": 4.9, "centre_eV": -2.27, "lower_mark_eV": -5.0, "upper_mark_eV": -0.6}}, "shares_within_0.3_eV_of_the_valence_band_top_percent": {"O 2p": 80, "Cu 3d": 15, "Ac 6d": 1, "the rest": 3}, "shares_within_0.3_eV_of_the_conduction_band_bottom_percent": {"Cu 3d": 49, "O 2p": 42, "Al 3p": 1, "Ac 5f": 1, "the rest": 7}, "shares_of_the_highest_filled_state_percent": {"O 2p": 84, "Cu 3d": 12, "Ac 6d": 1, "the rest": 3}, "shares_of_the_lowest_empty_state_percent": {"Cu 3d": 54, "O 2p": 36, "Al 3p": 1, "Ac 5f": 1, "the rest": 9}}, "structure": {"cell": {"a": 5.52, "c": 6.749}, "sites": [["Cu", "2d", "1/3", "2/3", 0.3308], ["Al", "1a", 0, 0, 0], ["Ac", "1b", 0, 0, 0.5], ["Ac", "2d", "1/3", "2/3", 0.8339], ["O", "3f", 0.5, 0, 0.5], ["O", "6i", 0.1631, 0.8369, 0.1625]], "relaxed_in": "r²SCAN", "starting_structure": "a calculated one from the Alexandria database"}, "ground_state": {"method": "r²SCAN", "program": "our DFT code", "energy_above_hull_meV_per_atom": 28, "magnetic_order": "antiferromagnetic"}, "notes_on_the_results": {"notes": ["The remaining notes are on the crystal's structure and ground state.", "Without a U, the gap in r²SCAN of a compound with moments on an open d shell can be several times too narrow."]}, "run_times": {"this_property": ["Our DFT code, r²SCAN single point with density of states (15 atoms, 180 k-points, 1,296-point k-mesh for the density of states, spin-polarised): 56 s on 16 vCPUs (AMD EPYC)."]}}